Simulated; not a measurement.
{"formula": "TlReF6", "space_group": "C2/m", "property": "band gap", "method": {"name": "HSE06, without phonons or spin–orbit coupling", "program": "dft", "known_error": "In our one test on a magnet of a 4d or 5d metal HSE06's gap was about 2 eV wider than the measured one, and in 44 magnetic insulators of 3d metals it missed by 0.7 eV on average."}, "notes": ["The least direct gap is taken within one spin.", "HSE06's band edges were sought on its k-mesh, at points where the ground state's bands lie at or near their edges, and where its own levels pointed to a narrower gap. So a place that symmetry doesn't fix is usually taken from those bands, and is only rough.", "Spin–orbit coupling, which is left out, may change this gap.", "Coordinates of k are in the reciprocal axes of the conventional cell.", "The remaining notes are on the crystal's structure and ground state.", "The magnetic orders were compared without spin–orbit coupling, which is strong on Re, and can change which is lowest.", "r²SCAN can choose the wrong magnetic order, or give one to a crystal that really has none."], "caution": "The crystal's structure or ground state is in some doubt; see the notes after the results.", "structure": {"cell": {"a": 6.882, "b": 7.875, "c": 4.98, "beta": 100.95}, "sites": [["Tl", "2a", 0, 0, 0], ["Re", "2d", 0, 0.5, 0.5], ["F", "4i", 0.236, 0, 0.5793], ["F", "8j", 0.0892, 0.3327, 0.7626]], "relaxed_in": "r²SCAN", "starting_structure": "a calculated one, made by putting other elements into a structure from the Materials Project or the Crystallography Open Database and relaxing it with the learned potential PET-OMat"}, "values": {"band_gap_eV": 1.83, "gap_type": "indirect", "valence_top_at": "zone-boundary point k = (0.5, 0.5, −0.5)", "conduction_bottom_at": "zone-boundary point k = (0, 0, 0.5)", "least_direct_gap_eV": 1.9, "least_direct_gap_at": "near k = (0.43, 0, −0.48)", "band_gap_with_spin_orbit_eV": null}, "ground_state": {"method": "r²SCAN", "program": "dft", "energy_above_hull_meV_per_atom": 0, "band_gap_eV": 0.39, "band_gap_with_spin_orbit_eV": 0.43, "magnetic_order": "ferromagnetic", "kind_of_order_is_decided_in_this_method": false}, "notes_on_the_results": {"notes": ["Both edges belong to the majority spin.", "HSE06 with spin–orbit coupling isn't set up here for magnets. The change that the coupling makes in r²SCAN would leave a gap of 1.87 eV, but what it does to this partly filled shell there needn't hold in HSE06.", "The remaining notes are on the crystal's structure and ground state.", "The crystal's relaxation began in space group R-3m with 8 atoms in the primitive cell, and didn't keep that symmetry.", "The magnetic order is undecided, since the lowest states are too close to rank with confidence.", "The gap depends on the order: in r²SCAN and on the same k-points, another state, with opposed spins and no net moment, has a gap that is 0.11 eV wider."]}, "run_times": {"this_property": ["HSE06 single point with band energies (8 atoms, 54 k-points, bands at 7 k-points, spin-polarised): 20 s on 16 vCPUs (AMD EPYC)."]}}